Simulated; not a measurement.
{"formula": "ZnB2O4", "space_group": "C2/c", "property": "lattice thermal conductivity", "of": {"temperature_K": 600}, "method": {"name": "the phonons' Boltzmann equation with three-phonon, four-phonon and isotope scattering, and wave-like tunnelling between branches, on forces from r²SCAN", "program": "The DFT code, phono3py 4.13 and FourPhonon 1.3, with our own scripts for the force constants", "known_error": "In our test of r²SCAN near 300 K on 44 crystals that are bonded in three dimensions, it lay typically 13% above single crystals' measured values and 50% above polycrystals', and one in ten was off by a factor of 2."}, "notes": ["The crystal is taken as perfectly ordered, and any mixing of its elements on one kind of site, as in a solid solution, would usually lower the conductivity, and greatly if their masses differ widely.", "The conductivity is a mean over directions, for the perfect lattice as it is at 0 K, whether or not that survives to this temperature.", "The force constants were fitted to the forces in 100 randomly displaced supercells, with Born charges found by perturbation theory with r²SCAN.", "The strongest bonds set the cubic forces' share, which says little of a loosely held atom.", "The carriers' medians are weighted by the heat that each mode carries, and that of the free path needn't be the product of the other two. These medians follow whichever modes still carry the heat, so more scattering can raise them.", "The carriers' speed along a direction is only its part that way, and the figures that name no direction are of the mean.", "Branches are counted from the lowest at each wavevector.", "The phonons' mesh has 630 wavevectors, and a listed mode's share of the heat is that of all its equivalent wavevectors together. The modes nearest Γ also stand for the longer waves that the mesh misses, so their shares, and those of the lowest frequencies, depend on the mesh. The four-phonon rates are sampled at random, so the lifetime and share of a mode that is scattered mostly that way can be far off.", "Tunnelling between branches is in the conductivity, and is left out of the shares of the heat and of the medians.", "An element's sites are numbered in the order in which the structure lists them.", "Wavevectors q are in the reciprocal axes of the conventional cell.", "The remaining notes are on the crystal's structure and ground state.", "The gap in r²SCAN is typically 20 to 30% too narrow, by our tests."], "caution": "Some of these results are doubtful; see the notes after them.", "values": {"conductivity_W_per_m_K": 5.4, "conductivity_by_axis_W_per_m_K": {"a": 3.5, "b": 4.9, "c": 8.3}, "principal_conductivities_W_per_m_K": [2.8, 4.9, 8.3], "isotopically_pure_conductivity_W_per_m_K": 5.5, "conductivity_in_100_nm_grains_W_per_m_K": 4.9, "conductivity_by_axis_within_one_100_nm_grain_W_per_m_K": {"a": 3.1, "b": 4.7, "c": 7.4}, "frequency_below_which_heat_is_carried_in_100_nm_grains_cm-1": {"50%": 263, "90%": 705}, "percent_of_heat_by_the_lowest_three_branches_in_100_nm_grains": 36, "lattice_thermal_diffusivity_mm2_per_s": 1.3, "isochoric_heat_capacity_MJ_per_m3_K": 4.25, "heat_carriers": {"median_free_path_nm": 2.3, "median_speed_km_per_s": 3.5, "median_lifetime_ps": 0.76, "percent_of_heat_capacity_that_carries_half_the_heat": 4.8}, "heat_carriers_along_the_best_direction": {"median_speed_km_per_s": 3.5, "median_lifetime_ps": 0.75, "percent_of_heat_capacity_that_carries_half_the_heat": 2.3}, "heat_carriers_along_the_worst_direction": {"median_speed_km_per_s": 2.1, "median_lifetime_ps": 1.2, "percent_of_heat_capacity_that_carries_half_the_heat": 0.92}, "frequency_below_which_heat_is_carried_cm-1": {"50%": 204, "90%": 681}, "percent_of_heat_by_frequency_cm-1": {"0 to 100": 35, "100 to 200": 15, "200 to 300": 10, "300 to 400": 12, "400 to 500": 9, "500 to 600": 5, "600 to 700": 6, "700 to 800": 3, "800 to 900": 1, "over 900": 5}, "percent_of_heat_by_branch": {"1": 13, "2": 13, "3": 17, "4": 2, "5": 4, "6": 2, "7 to 42": 50}, "modes_that_carry_the_most_heat": [{"branch": 3, "at": "q = (0, 0, 1/9)", "equivalent_wavevectors": 2, "frequency_cm-1": 84, "speed_km_per_s": 9.1, "lifetime_ps": 7.5, "percent_of_heat": 3.3}, {"branch": 3, "at": "q = (1/5, 1/7, 0)", "equivalent_wavevectors": 4, "frequency_cm-1": 70, "speed_km_per_s": 7.2, "lifetime_ps": 5.0, "percent_of_heat": 2.2}, {"branch": 3, "at": "q = (0, 1/7, 1/9)", "equivalent_wavevectors": 4, "frequency_cm-1": 104, "speed_km_per_s": 7.8, "lifetime_ps": 3.7, "percent_of_heat": 2.0}, {"branch": 2, "at": "q = (0, 0, 1/9)", "equivalent_wavevectors": 2, "frequency_cm-1": 48, "speed_km_per_s": 5.4, "lifetime_ps": 12, "percent_of_heat": 1.9}, {"branch": 3, "at": "q = (1/5, 0, −1/9)", "equivalent_wavevectors": 2, "frequency_cm-1": 92, "speed_km_per_s": 8.9, "lifetime_ps": 4.3, "percent_of_heat": 1.7}, {"branch": 3, "at": "q = (1/5, 0, 0)", "equivalent_wavevectors": 2, "frequency_cm-1": 60, "speed_km_per_s": 8.1, "lifetime_ps": 5.6, "percent_of_heat": 1.6}, {"branch": 1, "at": "q = (1/5, 1/7, 0)", "equivalent_wavevectors": 4, "frequency_cm-1": 44, "speed_km_per_s": 4.6, "lifetime_ps": 6.5, "percent_of_heat": 1.2}, {"branch": 3, "at": "q = (0, 1/7, 0)", "equivalent_wavevectors": 2, "frequency_cm-1": 49, "speed_km_per_s": 5.5, "lifetime_ps": 7.3, "percent_of_heat": 1.2}], "heat_capacity_weighted_anharmonic_linewidth_percent_of_frequency": 3.5, "cubic_forces_at_classical_thermal_displacements_percent_of_harmonic": 15, "four_phonon_percent_of_heat_carrying_phonons_scattering": 19, "tunnelling_percent_of_conductivity": 19}, "structure": {"cell": {"a": 9.25, "b": 5.736, "c": 4.398, "beta": 106.01}, "sites": [["Zn", "4e", 0, 0.1822, 0.25], ["B", "8f", 0.19, 0.3914, 0.8811], ["O", "8f", 0.1427, 0.4159, 0.5423], ["O", "8f", 0.1435, 0.1575, 0.9827]], "relaxed_in": "r²SCAN", "starting_structure": "a calculated one from the Open Quantum Materials Database"}, "ground_state": {"method": "r²SCAN", "program": "dft", "energy_above_hull_meV_per_atom": 62, "magnetic_order": "none"}, "notes_on_the_results": {"notes": ["The direction of the lowest principal value lies 5° from the normal to b and c.", "The conductivity would be 28% higher without four-phonon scattering, and 1% lower in the relaxation-time approximation.", "Our own correction for the longest sound waves, which phono3py's mesh samples poorly, gives 8% of the conductivity.", "The grains' walls are taken to scatter every phonon. The conductivity in grains includes 1.0 W/(m K) of tunnelling, which was calculated again with the walls' scattering added to the modes' widths. The values by axis within one grain include tunnelling.", "Tunnelling isn't calculated again for the mean values without four-phonon scattering and with one isotope of each element, but is held at 1.0 W/(m K).", "By the fitted force constants, the lowest optical mode at Γ is 132 cm⁻¹, with 97% of its kinetic energy on Zn; and the lowest mode of the waves that double the cell, at the zone-boundary point q = (1, 0, 0), is 18 cm⁻¹, with 45% of its kinetic energy on O (26% on O2 and 19% on O1), 41% on Zn and 14% on B. Under 40 cm⁻¹ the fit can be off by tens of cm⁻¹, and can hide a weak instability. A mode can be low because its atoms are heavy, so these shares needn't show which atom is held most loosely.", "In its harmonic spectrum, by frozen waves, a mode at Γ or on the zone's boundary is too soft, beside the calculation's noise, to be sure of its frequency or that it's real."]}, "run_times": {"this_property": ["Drawing of randomly displaced supercells: 2 s on 4 vCPUs (AMD EPYC).", "r²SCAN single point, 46 runs: from 15 s (42 atoms, 12 k-points) to 35 s (70 atoms, 6 k-points) on 4 vCPUs (Intel Xeon), summing to 17 min.", "r²SCAN single point, 58 runs: from 4 s to 16 s (both of those: 70 atoms, 2×2×2 k-mesh) on 16 vCPUs, summing to 7.8 min.", "r²SCAN DFPT permittivity and Born charges with their ground state (14 atoms, 96 k-points, further k-points of its own for the field's response): 7 s on 16 vCPUs (AMD EPYC).", "phono3py and FourPhonon, phonon Boltzmann transport with three-phonon scattering and randomly sampled four-phonon processes, after a fit of force constants to given forces (14 atoms, 630 three-phonon q-points): 6.7 min on 16 vCPUs (AMD EPYC).", "Together these used 5.0 vCPU-hours."]}}